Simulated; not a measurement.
{"material": "amorphous Nb₄₄Ti₃₈W₁₁Si₇ oxide", "nominal_atomic_percent": {"Nb": 13.21, "O": 69.97, "Si": 2.1, "Ti": 11.41, "W": 3.3}, "how_its_cells_were_made": "The learned potential PET-MAD-S 1.6 cooled 6 melts of about 100 atoms (starting temperature 3300 to 3800 K) at 72 to 84 K/ps, with its pressure corrected to DFT's, to 45% of their starting temperature, and then to 300 K in a few ps. VASP, in r²SCAN+rVV10 without spin, then relaxed each glass's atoms and volume at 0 K. Springs kept the hot anions from pairing. So fast a quench leaves more disorder than a real glass has, and the composition may really crystallise or unmix.", "cell": "Number 1 of 6. One cell's values scatter about the glass's.", "atoms_in_the_cell": {"Nb": 14, "O": 72, "Si": 2, "Ti": 12, "W": 3}, "structure": {"method": "A learned potential's quench, last relaxed in r²SCAN+rVV10 by our DFT code.", "cubic_cell_side_angstrom": 11.51, "positions_angstrom": {"Nb": [[10.68, 4.77, 7.93], [3.2, 10.02, 8.69], [0.76, 3.44, 2.29], [6.65, 8.49, 0.07], [2.91, 6.45, 2.56], [7.61, 4.87, 9.01], [2.93, 7.2, 10.76], [11.35, 0.46, 1.79], [8.77, 2.28, 6.86], [3.41, 2.5, 5.45], [4.53, 9.58, 2.75], [5.17, 5.16, 11.5], [6.41, 5.35, 3.28], [8.61, 7.58, 4.06]], "O": [[10.14, 7.34, 2.67], [8.41, 6.23, 9.83], [2.27, 2.21, 1.74], [11.17, 11.11, 8.55], [1.55, 9.21, 8.17], [4.35, 3.79, 1.06], [9.13, 5.68, 7.4], [0.15, 6.05, 7.18], [1.66, 2.77, 5.86], [3.76, 5.52, 10.27], [4.4, 3.8, 6.44], [3.88, 10.69, 1.47], [1.64, 6.56, 0.91], [10.81, 2.36, 1.36], [10.42, 1.77, 10.24], [0.44, 1.68, 3.46], [3.86, 3.09, 3.71], [3.69, 8.34, 9.47], [8.33, 7.56, 0.57], [4.45, 10.04, 7.3], [4.9, 1.47, 2.08], [3.99, 6.74, 0.93], [11.01, 5.15, 1.9], [10.46, 11.03, 3.1], [1.94, 9.98, 5.33], [2.74, 0.72, 4.51], [2.15, 4.65, 2.57], [2.28, 11.39, 7.4], [10.48, 6.78, 11.42], [6.39, 4.27, 10.35], [7.65, 0.59, 2.92], [9.55, 2.19, 5.08], [10.77, 3.12, 6.96], [8.8, 3.46, 8.64], [2.22, 8.94, 0.1], [6.39, 5.69, 1.37], [6.42, 4.71, 5.06], [6.82, 3.46, 2.72], [8.62, 8.11, 5.93], [4.79, 10.33, 4.44], [9.77, 0.03, 0.77], [10.39, 9.46, 10.72], [8.44, 5.67, 3.0], [7.64, 10.28, 0.8], [8.4, 9.26, 3.32], [6.79, 7.14, 3.99], [5.85, 8.63, 1.83], [4.44, 1.11, 6.23], [11.49, 4.06, 4.07], [3.22, 8.35, 3.02], [0.61, 11.49, 11.5], [0.77, 3.91, 0.24], [10.19, 6.52, 5.03], [6.13, 0.79, 9.25], [11.08, 9.1, 6.48], [7.0, 1.44, 0.24], [10.13, 7.79, 8.64], [8.81, 0.67, 7.36], [6.32, 5.2, 7.66], [1.42, 10.93, 2.34], [1.34, 6.8, 3.73], [5.84, 7.08, 10.78], [0.17, 0.32, 5.78], [7.89, 8.8, 9.95], [5.78, 10.06, 10.71], [8.6, 11.34, 9.91], [9.14, 4.37, 0.31], [6.92, 2.81, 6.72], [11.03, 4.61, 9.8], [4.48, 5.8, 3.34], [3.08, 11.11, 10.22], [1.36, 6.61, 9.93]], "Si": [[3.78, 2.66, 2.12], [5.99, 4.12, 6.48]], "Ti": [[8.64, 10.75, 2.23], [10.09, 7.43, 6.73], [10.41, 11.44, 10.39], [6.67, 1.84, 2.04], [1.27, 11.25, 4.24], [11.34, 2.49, 5.13], [3.73, 10.98, 5.85], [10.51, 3.28, 11.18], [0.49, 5.75, 11.29], [9.25, 5.94, 1.33], [2.33, 10.64, 0.37], [11.25, 6.1, 3.57]], "W": [[6.92, 0.04, 10.56], [9.46, 8.0, 10.29], [0.55, 10.5, 7.14]]}}, "density": {"method": "The volume that VASP's r²SCAN+rVV10 gave after the learned potential's quench.", "known_error": "It was 4% from the measured density (root mean square) in 45 oxide glasses and dense films.", "g_per_cm3": 3.96}, "thermal_conductivity": {"method": "Calculated by the harmonic theory of Allen and Feldman, in r²SCAN+rVV10 without spin, by our plane-wave PAW DFT code. That relaxed the cell's atoms again at its volume, to 0.003 eV/Å, and found its force constants by perturbation theory, at 500 eV and Γ. They were interpolated to 4×4×4 wavevectors, with the long-ranged forces of the Born charges. A mode's diffusivity sums its couplings to the others by the heat flux, and we gave that sum's delta function a Gaussian's standard deviation of 1.1 meV, which is four spacings of the lower half of the modes. The modes have Bose–Einstein statistics, and the structure is frozen at every temperature. Anharmonicity, the long free paths of sound waves, any electrons' heat and a film's interfaces are left out.", "known_error": "It usually reads low, and it failed its check on films. For about 55 bulk oxide glasses at room temperature, it gave a median 0.8 of the measured value, and 0.65 to 1.1 for eight in ten. About a quarter of those were measured as diffusivities, which we multiplied by our own heat capacities. For 19 oxide and nitride films the median was 0.8 too, but that range was 0.5 to 1.6, and it predicted the changes between one laboratory's films no better than assuming none. In–Zn and In–Ga–Zn oxides read 0.45 to 0.75, and no oxide of Hf or Zr could be checked. Other temperatures are nearly unchecked, and the cold values can be much lower still, as Si₃N₄'s was at 100 K.", "cautions": ["Some of these results are doubtful; see the notes after them."], "at_300_k_w_per_m_k": 0.65, "along_x_y_and_z_at_300_k_w_per_m_k": [0.636, 0.66, 0.653], "by_temperature_w_per_m_k": {"100 K": 0.329, "150 K": 0.448, "200 K": 0.536, "250 K": 0.601, "300 K": 0.65, "400 K": 0.714, "500 K": 0.753, "600 K": 0.777}, "notes_on_the_results": {"cautions": ["In this cell, some interpolated modes away from Γ are imaginary, and are left out."]}}, "dielectric_response": {"method": "Perturbation theory in r²SCAN+rVV10 by our DFT code, on a shifted 2×2×2 mesh, with the ions' part from the harmonic modes at Γ. One soft mode can dominate that part in a cell.", "known_error": "These weren't themselves checked against measurements. In 356 oxide cells both constants were a median 2% above those of a method in VASP, whose static constant erred by about 25% against measured oxides. That one was 1.6 to 1.8 times too high for five of nine films with much La or Zr, and only 0.4 to 0.6 of the four highest measured constants, those of Nb₂O₅, SrTa₂O₆, LaLuO₃ and a bismuth borate.", "electronic_dielectric_constant": 4.12, "static_dielectric_constant": 17.7, "mean_born_charges_e": {"Nb": 5.72, "O": -2.32, "Si": 4.41, "Ti": 5.02, "W": 6.08}}, "run_times": ["r²SCAN+rVV10 relaxation, perturbation theory with a field and Allen–Feldman sums in our DFT code (103 atoms): 723 s on 16 vCPUs (AMD EPYC)."]}